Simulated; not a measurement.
{"formula": "Rb2NpW3O12", "space_group": "R-3m", "property": "Bader charges", "method": {"name": "r²SCAN+U (U = 1 eV on Np and 3 eV on W), with Bader's analysis of the density", "program": "our DFT code", "known_error": "In our tests on over 100 crystals, our DFT code's and VASP's mean charges of an element differed by 0.01 e in the median, and by about 0.3 e at most, in perchlorates, where our DFT code's match a calculation with all the electrons."}, "notes": ["A Bader charge is not an oxidation state: in a salt it's usually smaller, and in an alloy it also counts how the atoms share the space.", "Our own script averages the atoms' charges, and gives any maximum of the density on a bond between two like atoms of a non-metal or metalloid to those atoms.", "The values leave out spin–orbit coupling.", "The remaining notes are on the crystal's structure and ground state.", "The ground state's moments on neptunium are the spins alone, without the orbital moments that spin–orbit coupling brings. The real moments on neptunium, and their order, may be quite different, or they may vanish.", "With spin–orbit coupling a gap in r²SCAN+U is usually too narrow, so it needn't be nearer the real one than the gap without.", "r²SCAN+U can choose the wrong magnetic order, or give one to a crystal that really has none."], "caution": "The crystal's structure or ground state is in some doubt; see the notes after the results.", "structure": {"cell": {"a": 7.365, "c": 18.758}, "sites": [["Rb", "6c", 0, 0, 0.372], ["Np", "3a", 0, 0, 0], ["W", "9d", 0.5, 0, 0.5], ["O", "18h", 0.1222, 0.8778, 0.1782], ["O", "18h", 0.1437, 0.8563, 0.9327]], "relaxed_in": "r²SCAN+U (U = 1 eV on Np and 3 eV on W)", "starting_structure": "a calculated one from the Alexandria database"}, "values": {"mean_charges_e": {"Rb": 0.92, "Np": 2.62, "W": 3.26, "O": -1.19}, "mean_basin_volumes_Å3": {"Rb": 30.6, "Np": 16.4, "W": 8.5, "O": 15.7}}, "ground_state": {"method": "r²SCAN+U", "program": "our DFT code", "energy_above_hull_meV_per_atom": 51, "magnetic_order": "antiferromagnetic"}, "notes_on_the_results": {"notes": ["The remaining notes are on the crystal's structure and ground state.", "An order of the f orbitals shifts atoms by up to 0.02 Å, which is averaged out in the structure that is given.", "The ground state's band edges weren't searched for again with spin–orbit coupling, so its gap with that may be too wide."]}, "run_times": {"this_property": ["Our DFT code, r²SCAN+U single point with Bader charges (36 atoms, 150 k-points, spin-polarised): 4.5 min on 16 vCPUs (Intel Xeon)."]}}